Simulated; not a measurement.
{"formula": "WO3", "space_group": "P2_1/c", "property": "Seebeck coefficient against doping and temperature", "of": {"carriers": "holes"}, "method": {"name": "Boltzmann equation at a constant relaxation time, on HSE06's bands with spin–orbit coupling, as our own script fitted them to its levels and r²SCAN's", "program": "The DFT code and BoltzTraP2 26.3.1", "known_error": "In our only tests with gaps over 1 eV in r²SCAN, on three oxides and TiCoSb, whose gaps reach 2.2 eV, it fell short of all 14 measured coefficients, typically by a third."}, "notes": ["BoltzTraP2 interpolated the bands from 435 k-points that symmetry leaves distinct, and misses further points near the edges by about 1 meV.", "Each mass is that of one parabolic band with as many holes and the same conductivity or Seebeck coefficient.", "While one sign of carrier conducts, the coefficient depends on how the relaxation time changes with energy, and not on its length. The second set of values has scattering in proportion to the density of states, which in doped crystals missed measurements by more, nearly always falling short, and sometimes had the wrong sign.", "Doping only moves the Fermi level in the static crystal's bands, which is crude at 10²¹ per cm³. Phonon drag and polarons are left out, and whether the crystal can be so doped or so heated isn't calculated.", "The remaining notes are on the crystal's structure and ground state.", "The gap in r²SCAN is typically 20 to 30% too narrow, by our tests."], "caution": "Some of these results are doubtful; see the notes after them.", "values": {"net_doping_per_cm3": [1e+18, 1e+19, 1e+20, 1e+21], "seebeck_coefficient_microvolt_per_K": {"300 K": [717, 519, 322, 134], "600 K": [802, 604, 406, 215], "900 K": [851, 653, 455, 260]}, "seebeck_coefficient_with_scattering_by_density_of_states_microvolt_per_K": {"300 K": [689, 491, 296, 116], "600 K": [759, 561, 363, 168], "900 K": [804, 606, 407, 213]}, "seebeck_coefficient_by_axis_microvolt_per_K": {"best conducting": {"300 K": [718, 519, 322, 131], "600 K": [789, 591, 393, 198], "900 K": [832, 634, 435, 240]}, "second": {"300 K": [715, 516, 319, 129], "600 K": [788, 589, 391, 198], "900 K": [831, 633, 435, 239]}, "third": {"300 K": [779, 584, 397, 348], "600 K": [1000, 801, 602, 389], "900 K": [976, 777, 578, 368]}}, "conductivity_over_relaxation_time_1e18_per_ohm_m_s": {"300 K": [0.0095, 0.095, 0.95, 9.7], "600 K": [0.0096, 0.096, 0.96, 9.7], "900 K": [0.0094, 0.094, 0.94, 9.4]}, "conductivity_over_relaxation_time_by_axis_1e18_per_ohm_m_s": {"best conducting": {"300 K": [0.015, 0.15, 1.5, 15], "600 K": [0.014, 0.14, 1.4, 14], "900 K": [0.013, 0.13, 1.3, 13]}, "second": {"300 K": [0.013, 0.13, 1.3, 14], "600 K": [0.013, 0.13, 1.3, 12], "900 K": [0.011, 0.11, 1.1, 11]}, "third": {"300 K": [0.00042, 0.0042, 0.042, 0.46], "600 K": [0.0019, 0.019, 0.19, 2.5], "900 K": [0.0039, 0.039, 0.39, 4.5]}}, "fermi_level_below_the_valence_band_top_eV": {"300 K": [-0.15, -0.09, -0.03, 0.05], "600 K": [-0.36, -0.24, -0.12, 0.02], "900 K": [-0.58, -0.4, -0.22, -0.03]}, "conductivity_mass_in_electron_masses": {"300 K": [3.0, 3.0, 3.0, 2.9], "600 K": [2.9, 2.9, 2.9, 2.9], "900 K": [3.0, 3.0, 3.0, 3.0]}, "seebeck_mass_in_electron_masses": {"300 K": [5.7, 5.7, 5.6, 5.2], "600 K": [5.5, 5.5, 5.5, 5.5], "900 K": [5.3, 5.3, 5.3, 5.3]}, "highest_power_factor_over_relaxation_time_1e10_W_per_m_K2_s": {"300 K": 18, "600 K": 45, "900 K": 64}, "doping_at_that_power_factor_per_cm3": {"300 K": 8e+20, "600 K": 1e+21, "900 K": 1e+21}, "seebeck_coefficient_at_that_power_factor_microvolt_per_K": {"300 K": 151, "600 K": 215, "900 K": 260}, "gap_of_these_bands_eV": 3.06}, "structure": {"cell": {"a": 5.285, "b": 5.193, "c": 7.741, "beta": 91.37}, "sites": [["W", "4e", 0.2458, 0.2351, 0.2139], ["O", "4e", 0.0394, 0.5371, 0.2827], ["O", "4e", 0.2482, 0.1848, 0.4941], ["O", "4e", 0.4688, 0.5314, 0.7173]], "relaxed_in": "r²SCAN", "starting_structure": "a calculated one from the Materials Project"}, "ground_state": {"method": "r²SCAN", "program": "dft", "energy_above_hull_meV_per_atom": 0, "magnetic_order": "none"}, "notes_on_the_results": {"notes": ["The bands are r²SCAN's, corrected by a fit to HSE06's own levels at 41 k-points. Near the edges the fit misses a point that is left out of it by about 1 meV, on average.", "The bands have a gap of 3.07 eV, against a gap of 2.17 eV in r²SCAN with spin–orbit coupling.", "Within 0.3 eV of their top, the valence bands have maxima at Γ (one valley), at the zone-boundary point k = (0, 0, 0.5) (one valley, 0.01 eV lower), at Γ (one valley, 0.15 eV lower) and at the zone-boundary point k = (0.5, 0.5, 0) (one valley, 0.16 eV lower). Here k is in the reciprocal axes of the conventional cell. Valleys with a barrier of under 15 meV between them count as one.", "The values without an axis are for grains of all orientations side by side. In so low a symmetry the axes are the conductivity's principal ones, which are found anew at each doping and temperature. It can conduct under 5% as well along the third as it does at best, so the coefficient there is of little use.", "The highest power factor is sought among the dopings of 10¹⁷ to 10²¹ per cm³ that give the coefficient the carriers' own sign, and leave the Fermi level within 0.5 eV of the gap. At 600 and 900 K it is still rising at one of those limits."]}, "run_times": {"this_property": ["r²SCAN+SOC single point with band energies, 6 runs (16 atoms, 48 k-points): from 19 s (bands at 11 k-points) to 2.8 min (bands at 103 k-points) on 16 vCPUs, summing to 11 min.", "Gaussian-process model of a hybrid's correction to the bands, 3 runs: 2 to 3 s each on 4 vCPUs (AMD EPYC), summing to 7 s.", "HSE06+SOC single point with band energies, 2 runs (16 atoms, 24 k-points, light settings): 4.7 min (bands at 12 k-points) and 7.7 min (bands at 18 k-points) on 16 vCPUs (AMD EPYC).", "BoltzTraP2, band interpolation and Boltzmann transport (16 atoms, 16 bands, 435 irreducible k-points): 6 s on 4 vCPUs (AMD EPYC).", "BoltzTraP2, band interpolation and search for valleys (16 atoms, 16 bands, 435 irreducible k-points): 3 s on 4 vCPUs (AMD EPYC).", "Together these used 6.3 vCPU-hours."]}}